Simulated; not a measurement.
{"material": "ZrO2 with Sc on 6.25% of the cation sites and Cl on 3.12% of the anion sites, stress-free", "series": ["ZrO2 with 2 Sc on cation sites and 2 X on anion sites, in a cell of 32 formula units, stress-free: the element X changes", "Fluorite oxides with 2 Sc on cation sites and 2 Cl on anion sites, in a cell of 32 formula units, stress-free: the host changes", "ZrO2 with 2 X on cation sites and 2 Cl on anion sites, in a cell of 32 formula units, stress-free: the element X changes", "ZrO2 with n Sc on cation sites and n Cl on anion sites, in a cell of 32 formula units, stress-free: the number n changes"], "method": "Plane-wave PAW DFT in our DFT code, with static nuclei, in a neutral periodic cell of 32 formula units, Zr30Sc2O62Cl2. Structures were searched with the learned potential PET-MAD, which also proposed the steps, and relaxed on r²SCAN+rVV10's forces at the k-point (¼, ¼, ¼). Values in r²SCAN, PBEsol and LDA are each relaxed again in that functional, on its own lattice, and HSE06's are single points on the r²SCAN+rVV10 structures. Energies, gaps and charges are taken on four k-points that include Γ, after a search for lower electronic states, which also tries spin in the main method, and in the others if the gap is narrow. A gap is between the last filled and the first empty level there, a defect's included. The smooth cutoff is centred at 570 eV, or 510 eV in HSE06. The cell's edges are free and its angles held, but for the monoclinic phase's own. The polar phase's long axis is a, its polar and spacer layers alternate along b, and its polar axis is c. Space groups are those of the pure oxides. Each phase was tested for a plateau by relaxing its atoms further, towards 0.001 eV/Å, and then its cell if they moved, and any fall of over 0.5 meV per formula unit was kept. The cations are in one fixed quasi-random arrangement. Coordinations are Hoppe's effective ones, with their weighted bond lengths. PET-MAD tried each compensating vacancy or guest anion on each site in turn, separately in each stress-free phase. The search for the tetragonal phase leans against forms in which Hf and Zr lose their eighth bond, and of two searches for a sevenfold phase, one that keeps it whole is preferred to one that half collapses. Two cells' levels are lined up by the mean electrostatic potential at their O atoms. There is no vibrational, surface or interface energy.", "known_errors": ["The checks against measurements give mean differences, for r²SCAN+rVV10 unless another method is named. Our marks were set beforehand. A value's is in brackets, and changes between compositions or stresses have to be within 50% of their size, with 80% going the right way.", "The polar phase's lattice constants, against measured ones of HfO2 with Ce, Y or Zr and of ZrO2: 0.6% off on 16 values (mark 1%). This met our marks.", "The HSE06 gap, against a film of Hf0.5Zr0.5O2: 6% too high on 1 value (mark 10%). This met our marks.", "The tetragonal phase's energy over the monoclinic's at 0 K, against the heats of that change in hot HfO2 and ZrO2: 28% too high on 2 values (mark 30%); the change is 98% off. This missed our marks.", "Whether the dopants with which one lab found a high remanent polarisation (Y, La, Sr, Ba, Nd, Sm and Er) favour polar over monoclinic HfO2, at 6.25%, more than those with a low one (Al, Ga, In, Mg, Co and Ni): 42 of 42 pairs go the right way. This met our marks. The order within either group wasn't tested.", "Which way HfO2's phases move with more Y, Sr, Ba, Mg or Ce, against experiment: 5 of 6 go the right way. This met our marks. The wrong one is Mg's.", "Other dopants weren't checked, nor the effects of vacancies or strain.", "VASP's r²SCAN+rVV10 differs by 6% on 23 energies (of 36 meV per formula unit on average).", "In undoped crystals, on 33 energies (of 47 meV per formula unit on average), the differences from the RPA are 6% for r²SCAN+rVV10, 33% for r²SCAN, 13% for PBEsol, 35% for LDA and 50% for HSE06.", "A doped cell's stress-free phases are searched twice, the second time harder. So a lower form may remain.", "Another quasi-random arrangement of the dopants changed 84 energies between phases by 24% on average, and 28 meV per formula unit at most."], "doubts": ["Some of these results are doubtful; see the notes after them."], "energy_over_the_polar_phase_meV_per_formula_unit": {"monoclinic (P2₁/c)": {"r²SCAN+rVV10": -42.2, "r²SCAN": -53.6, "PBEsol": -56.5, "LDA": -46.9, "HSE06": -62.5, "methods_agree_on_the_sign": "yes"}, "antipolar orthorhombic (Pbca)": {"r²SCAN+rVV10": -17.1, "r²SCAN": -13.3, "PBEsol": -14.7, "LDA": -16.8, "HSE06": -10.9, "methods_agree_on_the_sign": "yes"}, "tetragonal (P4₂/nmc)": {"r²SCAN+rVV10": 31.9, "r²SCAN": 28.9, "PBEsol": 28.9, "LDA": 23.5, "HSE06": 29.7, "methods_agree_on_the_sign": "yes"}, "non-polar orthorhombic (Pbcn)": {"r²SCAN+rVV10": 73.0, "r²SCAN": 36.8, "PBEsol": 71.8, "HSE06": 11.1, "methods_agree_on_the_sign": "yes among these, but there is no value in LDA"}}, "lowest_of_these": {"r²SCAN+rVV10": "monoclinic", "r²SCAN": "monoclinic", "PBEsol": "monoclinic", "LDA": "monoclinic", "HSE06": "monoclinic"}, "r²SCAN+rVV10_over_the_polar_phase_in_two_other_quasi_random_arrangements_searched_once_meV_per_formula_unit": [{"monoclinic": -38.2, "antipolar": -11.7, "tetragonal": 26.8, "Pbcn": 69.4}, {"monoclinic": -41.1, "antipolar": -17.5, "tetragonal": 31.6, "Pbcn": 70.5}], "changes": {"from": "ZrO2, stress-free", "the monoclinic (P2₁/c) phase's energy over the polar phase's, in meV per formula unit": {"r²SCAN+rVV10": -8.0, "r²SCAN": -3.2, "PBEsol": -3.8, "LDA": -7.4, "HSE06": 0.2, "methods_agree_on_the_sign": "too close to tell"}, "the antipolar orthorhombic (Pbca) phase's energy over the polar phase's, in meV per formula unit": {"r²SCAN+rVV10": -3.3, "r²SCAN": -3.3, "PBEsol": -3.5, "LDA": -3.6, "HSE06": -3.5, "methods_agree_on_the_sign": "yes"}, "the tetragonal (P4₂/nmc) phase's energy over the polar phase's, in meV per formula unit": {"r²SCAN+rVV10": 5.1, "r²SCAN": -1.5, "PBEsol": 2.9, "LDA": 13.4, "HSE06": -2.0, "methods_agree_on_the_sign": "too close to tell"}, "the polar phase's gap, in eV": {"r²SCAN+rVV10": -0.13, "r²SCAN": -0.13, "PBEsol": -0.12, "LDA": -0.13, "HSE06": -0.14, "methods_agree_on_the_sign": "yes"}, "the polar phase's last filled and first empty levels, in eV": {"HSE06": [0.0, -0.14]}}, "phases": {"polar orthorhombic (Pca2₁)": {"search": "PET-MAD relaxed 171 starts, of which 171 kept this phase, and r²SCAN+rVV10 refined 18.", "r²SCAN+rVV10": {"a_b_c_A": [5.296, 5.086, 5.106], "volume_per_cation_site_A3": 34.39, "by_element": {"Sc": {"coordination": 5.9, "bond_A": 2.139, "bader_charge_e": 2.08}, "Zr": {"coordination": 6.6, "bond_A": 2.151, "bader_charge_e": 2.68}, "O": {"coordination": 3.4, "bond_A": 2.147, "bader_charge_e": -1.34}, "Cl": {"coordination": 3.1, "bond_A": 2.468, "bader_charge_e": -0.7}}, "mean_anion_shifts_from_fluorite_A": {"tetragonal_along_a": 0.361, "polar_along_c": 0.299, "antipolar_along_c": 0.304}, "rms_shift_from_the_pure_phase_A": 0.12}, "r²SCAN": {"a_b_c_A": [5.313, 5.097, 5.123]}, "PBEsol": {"a_b_c_A": [5.281, 5.075, 5.093]}, "LDA": {"a_b_c_A": [5.237, 5.04, 5.05]}, "gap_eV": {"r²SCAN+rVV10": 4.27, "r²SCAN": 4.27, "PBEsol": 3.75, "LDA": 3.77, "HSE06": 5.38}, "lowest_sites_found": [{"what": "Cl", "bonded_sites": ["Sc", "Zr", "Zr"], "nearest_dopant_A": 2.2}, {"what": "Cl", "bonded_sites": ["Sc", "Zr", "Zr"], "nearest_dopant_A": 2.0}]}, "monoclinic (P2₁/c)": {"search": "PET-MAD relaxed 171 starts, of which 171 kept this phase, and r²SCAN+rVV10 refined 18.", "r²SCAN+rVV10": {"a_b_c_A": [5.254, 5.139, 5.274], "angles_deg": [90.0, 90.0, 98.9], "volume_per_cation_site_A3": 35.17, "by_element": {"Sc": {"coordination": 6.1, "bond_A": 2.145, "bader_charge_e": 2.08}, "Zr": {"coordination": 6.6, "bond_A": 2.147, "bader_charge_e": 2.68}, "O": {"coordination": 3.4, "bond_A": 2.145, "bader_charge_e": -1.34}, "Cl": {"coordination": 3.4, "bond_A": 2.545, "bader_charge_e": -0.7}}}, "r²SCAN": {"a_b_c_A": [5.291, 5.163, 5.275], "angles_deg": [90.0, 90.0, 99.1]}, "PBEsol": {"a_b_c_A": [5.26, 5.138, 5.255], "angles_deg": [90.0, 90.0, 99.3]}, "LDA": {"a_b_c_A": [5.205, 5.094, 5.221], "angles_deg": [90.0, 90.0, 99.2]}, "gap_eV": {"r²SCAN+rVV10": 4.16, "r²SCAN": 4.1, "PBEsol": 3.57, "LDA": 3.6, "HSE06": 5.23}, "last_filled_and_first_empty_levels'_shifts_from_the_polar_phase_eV": {"HSE06": [0.01, -0.14]}, "lowest_sites_found": [{"what": "Cl", "bonded_sites": ["Sc", "Zr", "Zr"], "nearest_dopant_A": 2.1}, {"what": "Cl", "bonded_sites": ["Sc", "Zr", "Zr"], "nearest_dopant_A": 2.0}]}, "antipolar orthorhombic (Pbca)": {"search": "PET-MAD relaxed 171 starts, of which 171 kept this phase, and r²SCAN+rVV10 refined 18.", "r²SCAN+rVV10": {"a_b_c_A": [5.286, 5.056, 5.109], "volume_per_cation_site_A3": 34.14, "by_element": {"Sc": {"coordination": 5.9, "bond_A": 2.134, "bader_charge_e": 2.08}, "Zr": {"coordination": 6.7, "bond_A": 2.153, "bader_charge_e": 2.68}, "O": {"coordination": 3.4, "bond_A": 2.148, "bader_charge_e": -1.34}, "Cl": {"coordination": 3.2, "bond_A": 2.507, "bader_charge_e": -0.7}}}, "r²SCAN": {"a_b_c_A": [5.296, 5.07, 5.124]}, "PBEsol": {"a_b_c_A": [5.273, 5.045, 5.096]}, "LDA": {"a_b_c_A": [5.236, 5.007, 5.052]}, "gap_eV": {"r²SCAN+rVV10": 4.22, "r²SCAN": 4.21, "PBEsol": 3.68, "LDA": 3.7, "HSE06": 5.33}, "last_filled_and_first_empty_levels'_shifts_from_the_polar_phase_eV": {"HSE06": [-0.07, -0.13]}, "lowest_sites_found": [{"what": "Cl", "bonded_sites": ["Sc", "Zr", "Zr"], "nearest_dopant_A": 2.1}, {"what": "Cl", "bonded_sites": ["Sc", "Zr", "Zr"], "nearest_dopant_A": 2.0}]}, "tetragonal (P4₂/nmc)": {"search": "PET-MAD relaxed 235 starts, of which 216 kept this phase, and r²SCAN+rVV10 refined 18.", "r²SCAN+rVV10": {"a_b_c_A": [5.262, 5.114, 5.13], "volume_per_cation_site_A3": 34.52, "by_element": {"Sc": {"coordination": 5.7, "bond_A": 2.121, "bader_charge_e": 2.08}, "Zr": {"coordination": 6.3, "bond_A": 2.142, "bader_charge_e": 2.69}, "O": {"coordination": 3.2, "bond_A": 2.14, "bader_charge_e": -1.34}, "Cl": {"coordination": 3.8, "bond_A": 2.612, "bader_charge_e": -0.69}}, "rms_shift_from_the_pure_phase_A": 0.26, "share_of_Hf_and_Zr_with_eight_bonds_of_those_that_vacancies_allow": 0.67}, "r²SCAN": {"a_b_c_A": [5.305, 5.131, 5.144]}, "PBEsol": {"a_b_c_A": [5.24, 5.102, 5.119]}, "LDA": {"a_b_c_A": [5.171, 5.065, 5.081]}, "gap_eV": {"r²SCAN+rVV10": 4.09, "r²SCAN": 4.11, "PBEsol": 3.55, "LDA": 3.5, "HSE06": 5.19}, "last_filled_and_first_empty_levels'_shifts_from_the_polar_phase_eV": {"HSE06": [0.35, 0.15]}, "lowest_sites_found": [{"what": "Cl", "bonded_sites": ["Sc", "Zr", "Zr", "Zr"], "nearest_dopant_A": 2.1}, {"what": "Cl", "bonded_sites": ["Sc", "Zr", "Zr", "Zr"], "nearest_dopant_A": 2.1}]}, "non-polar orthorhombic (Pbcn)": {"search": "PET-MAD relaxed 171 starts, of which 168 kept this phase, and r²SCAN+rVV10 refined 18.", "r²SCAN+rVV10": {"a_b_c_A": [5.647, 5.042, 5.219], "volume_per_cation_site_A3": 37.15, "by_element": {"Sc": {"coordination": 5.6, "bond_A": 2.105, "bader_charge_e": 2.12}, "Zr": {"coordination": 5.6, "bond_A": 2.095, "bader_charge_e": 2.69}, "O": {"coordination": 2.9, "bond_A": 2.097, "bader_charge_e": -1.35}, "Cl": {"coordination": 3.4, "bond_A": 2.6, "bader_charge_e": -0.71}}}, "r²SCAN": {"a_b_c_A": [5.726, 5.023, 5.255]}, "PBEsol": {"a_b_c_A": [5.661, 5.023, 5.214]}, "gap_eV": {"r²SCAN+rVV10": 4.72, "r²SCAN": 4.73, "PBEsol": 4.2, "HSE06": 5.84}, "last_filled_and_first_empty_levels'_shifts_from_the_polar_phase_eV": {"HSE06": [-0.28, 0.18]}, "lowest_sites_found": [{"what": "Cl", "bonded_sites": ["Zr", "Zr", "Zr"], "nearest_dopant_A": 4.7}, {"what": "Cl", "bonded_sites": ["Sc", "Zr", "Zr"], "nearest_dopant_A": 2.0}]}}, "r²SCAN+rVV10_structure_of_the_polar_phase": {"cell_A": [[10.592, 0.0, 0.0], [0.0, 10.173, 0.0], [0.0, 0.0, 10.213]], "fractional_positions": {"Sc": "0.9917 0.0170 0.0091; 0.2168 0.5397 0.2735", "Zr": "0.0160 0.0127 0.4922; 0.9847 0.2468 0.2466; 0.9826 0.2423 0.7494; 0.0160 0.5063 0.0049; 0.0134 0.5101 0.5057; 0.9810 0.7464 0.2506; 0.9867 0.7460 0.7551; 0.2319 0.0083 0.2431; 0.2356 0.0204 0.7229; 0.2588 0.2260 0.9775; 0.2690 0.2481 0.4885; 0.2330 0.5050 0.7494; 0.2793 0.7073 0.0119; 0.2658 0.7471 0.5070; 0.5158 0.0022 0.9973; 0.5175 0.0060 0.5000; 0.5010 0.2271 0.2511; 0.4873 0.2419 0.7472; 0.5202 0.4997 0.9999; 0.5136 0.5093 0.5019; 0.4854 0.7416 0.2547; 0.4867 0.7409 0.7529; 0.7377 0.0055 0.2516; 0.7355 0.0087 0.7510; 0.7636 0.2420 0.0007; 0.7687 0.2439 0.5013; 0.7347 0.5096 0.2521; 0.7360 0.5112 0.7495; 0.7672 0.7385 0.9987; 0.7666 0.7423 0.5028", "O": "0.1265 0.1466 0.1136; 0.1203 0.1492 0.3658; 0.1319 0.1528 0.6108; 0.1183 0.1425 0.8586; 0.0580 0.4197 0.1876; 0.1825 0.4206 0.4450; 0.0628 0.4129 0.6867; 0.1834 0.4049 0.9319; 0.1289 0.6524 0.1304; 0.1088 0.6574 0.3864; 0.1358 0.6454 0.6318; 0.1221 0.6408 0.8809; 0.0598 0.9184 0.1967; 0.1891 0.9191 0.4365; 0.0697 0.9116 0.6756; 0.3824 0.1047 0.1153; 0.3726 0.1031 0.3669; 0.3844 0.1110 0.6141; 0.3687 0.0983 0.8599; 0.4408 0.3376 0.4337; 0.3159 0.3373 0.6813; 0.4326 0.3320 0.9318; 0.3891 0.5981 0.1320; 0.3637 0.6120 0.3827; 0.3848 0.6083 0.6302; 0.3735 0.5912 0.8769; 0.3163 0.8333 0.1888; 0.4367 0.8397 0.4358; 0.3201 0.8444 0.6831; 0.4363 0.8278 0.9371; 0.6347 0.1370 0.1250; 0.6227 0.1410 0.3780; 0.6357 0.1438 0.6262; 0.6141 0.1422 0.8764; 0.5674 0.4007 0.1783; 0.6838 0.4096 0.4315; 0.5666 0.4117 0.6823; 0.6839 0.4081 0.9273; 0.6342 0.6401 0.1266; 0.6147 0.6421 0.3776; 0.6348 0.6446 0.6268; 0.6192 0.6417 0.8762; 0.5656 0.9098 0.1830; 0.6840 0.9081 0.4306; 0.5666 0.9100 0.6823; 0.6830 0.9079 0.9301; 0.8757 0.1110 0.1296; 0.8682 0.1091 0.3756; 0.8857 0.1062 0.6255; 0.8612 0.1109 0.8756; 0.8134 0.3423 0.1804; 0.9347 0.3421 0.4319; 0.8163 0.3426 0.6795; 0.9338 0.3385 0.9341; 0.8818 0.6079 0.1258; 0.8640 0.6085 0.3773; 0.8851 0.6103 0.6287; 0.8688 0.6043 0.8763; 0.8151 0.8410 0.1776; 0.9297 0.8448 0.4309; 0.8179 0.8412 0.6822; 0.9320 0.8411 0.9299", "Cl": "0.1917 0.9164 0.9476; 0.2989 0.3362 0.1985"}}, "notes_on_the_results": {"doubts": ["The cell that is listed as tetragonal is so only on average. It has distorted with the cell's own period, and only 67% of the Hf and Zr that could have eight bonds keep them. An undistorted tetragonal phase would lie higher.", "In LDA, the Pbcn phase relaxed to a structure nearer to the polar phase. It ended 0.13 Å rms from the pure polar phase, with 0 atoms over 0.7 Å from its sites, and 4% of the way to the monoclinic phase."]}, "run_times": ["one phase's search with PET-MAD, and its r²SCAN+rVV10 relaxations in our DFT code, 20 runs (96 atoms): 573 to 4,343 s each on 8 vCPUs (AMD EPYC, AMD EPYC 9755, Intel Xeon).", "tighter r²SCAN+rVV10 relaxations of the phases in our DFT code, 15 runs (96 atoms): 49 to 106 s each on 8 vCPUs (AMD EPYC 9755).", "r²SCAN+rVV10 single points in our DFT code, with a search for lower electronic states and Bader charges (96 atoms): 1,697 s on 8 vCPUs (AMD EPYC 9755).", "the phases, bands and saddle relaxed again in r²SCAN, in our DFT code, with steps from PET-MAD (96 atoms): 1,975 s on 8 vCPUs (AMD EPYC 9755).", "tighter r²SCAN relaxations of the phases in our DFT code (96 atoms): 264 s on 8 vCPUs (AMD EPYC 9755).", "r²SCAN single points in our DFT code, with a search for lower electronic states (96 atoms): 1,117 s on 8 vCPUs (AMD EPYC 9755).", "the phases, bands and saddle relaxed again in PBEsol, in our DFT code, with steps from PET-MAD (96 atoms): 1,766 s on 8 vCPUs (AMD EPYC 9755).", "tighter PBEsol relaxations of the phases in our DFT code (96 atoms): 200 s on 8 vCPUs (AMD EPYC 9755).", "PBEsol single points in our DFT code, with a search for lower electronic states (96 atoms): 182 s on 8 vCPUs (AMD EPYC 9755).", "the phases, bands and saddle relaxed again in LDA, in our DFT code, with steps from PET-MAD (96 atoms): 1,566 s on 8 vCPUs (AMD EPYC 9755).", "tighter LDA relaxations of the phases in our DFT code (96 atoms): 128 s on 8 vCPUs (AMD EPYC 9755).", "LDA single points in our DFT code, with a search for lower electronic states (96 atoms): 188 s on 8 vCPUs (AMD EPYC 9755).", "HSE06 single points in our DFT code, with a search for lower electronic states, 2 runs (96 atoms): 13 to 65 s each on one H100.", "r²SCAN+rVV10 single points in our DFT code, with a search for lower electronic states, 2 runs (96 atoms): 228 to 262 s each on 8 vCPUs (AMD EPYC 9755)."]}